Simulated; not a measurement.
{"formula": "Pb4GeS5", "space_group": "I4", "property": "refractive index and optical absorption", "method": {"name": "r²SCAN with spin–orbit coupling, by independent particles, with the shift that would give HSE06's gap without the coupling, and without excitons, local fields or phonons", "program": "dft", "known_error": "In our tests it missed 15 measured gaps of compounds of Tl, Pb or Bi by 0.4 eV on average, mostly too low, and eight refractive indices were 4% too high."}, "notes": ["Each transition is smeared by 0.1 eV, which limits how well an onset is placed.", "The remaining notes are on the crystal's structure and ground state.", "The ground state's two gaps alone don't show whether spin–orbit coupling has inverted the bands.", "Without spin–orbit coupling, the gap in r²SCAN+rVV10 of a compound of Pb, Bi or Po can be far wider than the real one, as it is in PbTe and Bi₂Te₃.", "With spin–orbit coupling a gap in r²SCAN+rVV10 is usually too narrow, unless the bands are inverted, so it needn't be nearer the real one than the gap without."], "caution": "Some of these results are doubtful; see the notes after them.", "structure": {"cell": {"a": 9.239, "c": 5.916}, "sites": [["Pb", "8c", 0.1005, 0.3011, 0], ["Ge", "2a", 0, 0, 0.4778], ["S", "2a", 0, 0, 0.0756], ["S", "8c", 0.0968, 0.2881, 0.5088]], "relaxed_in": "r²SCAN+rVV10", "starting_structure": "a calculated one from the Alexandria database"}, "values": {"refractive_index_at_long_wavelengths": 4.22, "electronic_permittivity": 17.8, "refractive_index_at_589_nm": 4.45, "refractive_index_at_589_nm_by_polarisation": {"across c": 4.56, "along c": 4.24}, "birefringence_at_long_wavelengths": 0.311, "birefringence_at_589_nm": 0.311, "abbe_number": null, "onset_of_direct_absorption_at_1_per_μm_eV": 0.58, "onset_above_band_gap_eV": 0.0, "onset_of_direct_absorption_at_10_per_μm_eV": 1.38, "direct_absorption_at_589_nm_per_μm": 32, "efficiency_of_an_ideal_solar_cell_0.5_μm_thick_by_direct_absorption_percent": 17.9}, "ground_state": {"method": "r²SCAN+rVV10", "program": "dft", "energy_above_hull_meV_per_atom": 48, "magnetic_order": "none"}, "notes_on_the_results": {"notes": ["Every transition is moved up by 0.19 eV, which without the coupling would make the least direct gap 0.98 eV, as in HSE06. The coupling narrows r²SCAN's least direct gap by 0.40 eV, to 0.39 eV, which the shift makes 0.58 eV. It narrows r²SCAN's band gap by 0.40 eV, and the same change turns the 0.98 eV in HSE06 into 0.58 eV.", "The polarisations' onsets lie close together: their spread, from where one reaches 1 per μm to where all do, is 0.02 eV.", "Up to 8 eV, the mean ε₂, smoothed by 0.1 eV, has a peak of 25 at 3.2 eV.", "Light of 589 nm lies above the direct gap, so the index there is the real part of a complex one, which we haven't tested and which can change fast with the wavelength. The mean index doesn't rise from 656 nm to 486, where it is 4.65 and 4.56, so it has no Abbe number.", "Sunlight (AM1.5G) offers 63.2 mA/cm² above the band gap of 0.58 eV, of which a film 500 nm thick on a mirror, with no reflection at its front, absorbs 62.0. With only the radiative loss of a perfect absorber with that gap, a film's efficiency would be 17.9%.", "Without the coupling, by the same functional and shift, absorption would reach 1 per μm at 1.05 eV, which is 0.07 eV above its band gap of 0.98 eV; the spread between polarisations would be 0.12 eV; at 589 nm the absorption would be 17 per μm and the index 4.64; a film's efficiency would be 28.7%.", "The coupling could be strong enough here to have inverted the bands, which this crystal's symmetry wouldn't show. If it has, this isn't an ordinary insulator's spectrum."]}, "run_times": {"this_property": ["r²SCAN single point, 2 runs (10 atoms): 7 s (45 k-points) and 14 s (160 k-points) on 4 vCPUs (Intel Xeon).", "r²SCAN single point with band energies, 2 runs (10 atoms, 45 k-points): 15 s (bands at 8 k-points) and 18 s (bands at 43 k-points) on 4 vCPUs (Intel Xeon).", "HSE06 single point with band energies (10 atoms, 81 k-points, bands at 3 k-points): 47 s on 16 vCPUs (Intel Xeon).", "r²SCAN+SOC single point with band energies (10 atoms, 45 k-points, with a search for the band edges over many further k-points): 16 s on 16 vCPUs (Intel Xeon).", "r²SCAN+SOC ground state and band symmetries (10 atoms, 6×6×6 k-mesh): 52 s on 16 vCPUs (Intel Xeon).", "r²SCAN+SOC single point with independent-particle optics (10 atoms, 6×6×6 k-mesh, 18×18×18 k-mesh for the optics, 194 bands): 22 min on 16 vCPUs (Intel Xeon).", "r²SCAN single point with independent-particle optics (10 atoms, 6×6×6 k-mesh, 18×18×18 k-mesh for the optics, 97 bands): 2.5 min on 16 vCPUs (Intel Xeon).", "r²SCAN single point with independent-particle optics (10 atoms, 81 k-points, 97 bands, k·p interpolation between the k-points): 52 s on 4 vCPUs (Intel Xeon).", "Together these used 7.3 vCPU-hours."]}}